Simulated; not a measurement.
{"formula": "Zr4Ti2In3C3", "space_group": "C2/c", "property": "orbital make-up of the electronic states", "method": {"name": "r²SCAN, with Löwdin's projections of the states", "program": "our DFT code", "known_error": "In our tests on 61 crystals, our DFT code and VASP agreed within 0.05 eV on a centre and 1 point on a share nine times in ten, but another choice of orbitals often changes a share by 10 to 60% of itself, and typically moves a centre by 0.1 eV, or by 0.3 for an early metal's d and 0.7 for a metal's p."}, "notes": ["Our DFT code projects the states on free atoms' orbitals, made orthogonal by Löwdin's method, and our own script averages over energy, so counts and shares are approximate.", "A shell's centre is the mean energy of the middle 80% of its filled states, over all its element's atoms, and its marks are the means around their 10% and 90% points. Its count includes its share of the bonds, so a formally empty shell has one too.", "Energies are from the Fermi level, and states are counted down to −17 eV. A shell may have gaps between its marks, so its centre is a mean and needn't be a level. Weight in a distant band can pull a mark far out, and the centre too.", "Densities of states are of both spins, and are converged to about 5%, except beside narrow peaks and in dips. Those at the Fermi level are averaged over about 0.1 eV, so beside a steep edge they take in its tail.", "The rest of the states lies in shells that aren't named, such as most elements' outer s, or in no orbital, as between the atoms. Most metals' empty p shells aren't projected on, so their neighbours' counts and shares take in part of that weight.", "These states are calculated without spin–orbit coupling, which would split In 5p."], "structure": {"cell": {"a": 9.868, "b": 5.696, "c": 15.105, "beta": 102.57}, "sites": [["Zr", "8f", 0.1117, 0.0814, 0.0846], ["Zr", "8f", 0.2208, 0.0841, 0.4154], ["Ti", "8f", 0.0594, 0.4159, 0.9258], ["In", "4e", 0, 0.8965, 0.25], ["In", "8f", 0.1567, 0.4264, 0.2495], ["C", "4c", 0.25, 0.25, 0], ["C", "8f", 0.0804, 0.2587, 0.5]], "relaxed_in": "r²SCAN", "starting_structure": "a calculated one from the Open Quantum Materials Database"}, "values": {"filled_shells": {"Zr 4d": {"electrons_per_atom": 2.9, "centre_eV": -2.46, "lower_mark_eV": null, "upper_mark_eV": -0.5}, "Ti 3d": {"electrons_per_atom": 2.7, "centre_eV": -2.03, "lower_mark_eV": -5.7, "upper_mark_eV": -0.4}, "In 5s": {"electrons_per_atom": 1.2, "centre_eV": -5.29, "lower_mark_eV": -7.9, "upper_mark_eV": -2.1}, "In 5p": {"electrons_per_atom": 2.3, "centre_eV": -2.4, "lower_mark_eV": null, "upper_mark_eV": -0.7}, "C 2p": {"electrons_per_atom": 3.3, "centre_eV": -3.28, "lower_mark_eV": -4.5, "upper_mark_eV": -2.3}}, "states_at_the_fermi_level_per_eV_per_atom": 0.27, "mean_states_per_eV_per_atom_in_ranges_from_the_fermi_level": {"−1.5 to 0 eV": 0.64, "−0.3 to 0 eV": 0.35, "0 to 0.3 eV": 0.27, "0 to 1.5 eV": 0.45}, "shares_at_the_fermi_level_percent": {"Zr 4d": 48, "Ti 3d": 33, "In 5p": 10, "In 5s": 3, "C 2p": 2, "the rest": 4}, "states_at_the_fermi_level_per_eV_per_atom_of_its_element": {"Zr 4d": 0.39, "Ti 3d": 0.54, "In 5s": 0.029, "In 5p": 0.11, "C 2p": 0.026}}, "ground_state": {"method": "r²SCAN", "program": "our DFT code", "energy_above_hull_meV_per_atom": 22, "magnetic_order": "none"}, "notes_on_the_results": {"notes": ["Part of Zr 4d lies far down, among the s bands, which pull its lower mark down to −7.2 eV, so that isn't given as a value.", "Part of In 5p lies far down, among the s bands, which pull its lower mark down to −6.5 eV, so that isn't given as a value.", "Within 1.5 eV of the Fermi level the density of states, per eV and atom and averaged over about 0.1 eV, is highest (0.96) at −1.00 eV. It stays above half of that from −1.53 to −0.48 eV, which reaches beyond those 1.5 eV. Within 1.5 eV of the Fermi level it is lowest (0.27) at +0.15 eV."]}, "run_times": {"this_property": ["Our DFT code, r²SCAN single point with density of states (24 atoms, 192 k-points, 980-point k-mesh for the density of states): 4.3 min on 16 vCPUs (Intel Xeon)."]}}